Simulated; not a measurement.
{"formula": "C16H28N6O16U2", "space_group": "P-1", "property": "magnetic ground state among collinear orders", "method": {"name": "r²SCAN+rVV10", "program": "dft", "known_error": "On compounds of Ce, Yb and the actinides in our tests, it told rightly whether a magnet has a net moment or is an antiferromagnet in 29 of 41, and gave moments to 30 of 43 that have no magnetic order. Its competing phases and elements may have used any of our builds. Put on one zero, their energies agreed within 0.13 meV per atom in nine of ten, but about one magnetic run in fifty ended in another state."}, "notes": ["The values leave out spin–orbit coupling.", "In a crystal of molecules, the gap in r²SCAN+rVV10 was typically 35 to 45% narrower than by G₀W₀ in our tests.", "With spin–orbit coupling a gap in r²SCAN+rVV10 is usually too narrow, so it needn't be nearer the real one than the gap without."], "structure": {"cell": {"a": 8.69, "b": 8.647, "c": 9.474, "alpha": 68.29, "beta": 81.19, "gamma": 69.05}, "sites": [["N", "2i", -0.0046, 0.3159, 0.0188], ["N", "2i", 0.1244, 0.8529, 0.3063], ["N", "2i", 0.3949, 0.2384, 0.4039], ["H", "2i", 0.0434, 0.2121, 0.3719], ["H", "2i", 0.0823, 0.5873, 0.6089], ["H", "2i", 0.1206, 0.8928, 0.1911], ["H", "2i", 0.1891, 0.8807, 0.6034], ["H", "2i", 0.1795, 0.4583, 0.354], ["H", "2i", 0.2757, 0.9743, 0.3453], ["H", "2i", 0.3119, 0.6646, 0.6183], ["H", "2i", 0.3039, 0.6137, 0.1334], ["H", "2i", 0.3292, 0.47, 0.4539], ["H", "2i", 0.3768, 0.7554, 0.3533], ["H", "2i", 0.3865, 0.1482, 0.5085], ["H", "2i", 0.4002, 0.3475, 0.071], ["H", "2i", 0.4023, 0.6584, 0.8981], ["H", "2i", 0.4876, 0.553, 0.2271], ["U", "2i", 0.2747, 0.1207, 0.8643], ["C", "2i", 0.0116, 0.793, 0.398], ["C", "2i", 0.0586, 0.7297, 0.5607], ["C", "2i", 0.2135, 0.7784, 0.554], ["C", "2i", 0.262, 0.8443, 0.3834], ["C", "2i", 0.3116, 0.4276, 0.3641], ["C", "2i", 0.394, 0.5046, 0.2111], ["C", "2i", 0.4752, 0.3493, 0.1531], ["C", "2i", 0.4864, 0.191, 0.2926], ["O", "2i", 0.0105, 0.6748, 0.1176], ["O", "2i", 0.1228, 0.6116, 0.9152], ["O", "2i", 0.1159, 0.2131, 0.6428], ["O", "2i", 0.1347, 0.2246, 0.0813], ["O", "2i", 0.1974, 0.9401, 0.9612], ["O", "2i", 0.337, 0.3091, 0.7593], ["O", "2i", 0.4299, 0.9667, 0.6928], ["O", "2i", 0.4562, 0.0399, 0.0548]], "relaxed_in": "r²SCAN+rVV10", "starting_structure": "a measured one from the Crystallography Open Database"}, "values": {"magnetic_order": "none", "kind_of_order_is_decided_in_this_method": true, "net_moment_μB_per_formula_unit": 0.0}, "ground_state": {"method": "r²SCAN+rVV10", "program": "dft", "energy_above_hull_meV_per_atom": 290}, "notes_on_the_results": {"notes": ["No moments survive from a start with parallel spins."]}}